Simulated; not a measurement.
{"formula": "Lu2Ti2O7", "space_group": "C2/m", "property": "Seebeck coefficient against doping and temperature", "of": {"carriers": "electrons"}, "method": {"name": "Boltzmann equation at a constant relaxation time, on HSE06's bands with spin–orbit coupling", "program": "The DFT code and BoltzTraP2 26.3.1", "known_error": "In our only tests with gaps over 1 eV in r²SCAN, on three oxides and TiCoSb, whose gaps reach 2.2 eV, it fell short of all 14 measured coefficients, typically by a third. Our tests had bands that were fitted to HSE06's levels at fewer k-points."}, "notes": ["Each mass is that of one parabolic band with as many electrons and the same conductivity or Seebeck coefficient.", "The values without an axis are for grains of all orientations side by side. In so low a symmetry the axes are the conductivity's principal ones, which are found anew at each doping and temperature.", "While one sign of carrier conducts, the coefficient depends on how the relaxation time changes with energy, and not on its length. The second set of values has scattering in proportion to the density of states, which in doped crystals missed measurements by more, nearly always falling short, and sometimes had the wrong sign.", "Doping only moves the Fermi level in the static crystal's bands, which is crude at 10²¹ per cm³. Phonon drag and polarons are left out, and whether the crystal can be so doped or so heated isn't calculated.", "The remaining notes are on the crystal's structure and ground state.", "In a wide-gap oxide of Ti, V, Nb, Ta, Mo or W, the gap in r²SCAN is typically 0 to 15% below the measured edge of absorption, by our tests."], "caution": "Some of these results are doubtful; see the notes after them.", "structure": {"cell": {"a": 6.604, "b": 9.221, "c": 5.217, "beta": 100.91}, "sites": [["Lu", "4g", 0, 0.3115, 0], ["Ti", "4i", 0.2488, 0, 0.3995], ["O", "2c", 0, 0, 0.5], ["O", "4i", 0.4271, 0, 0.7246], ["O", "8j", 0.2315, 0.1658, 0.2053]], "relaxed_in": "r²SCAN", "starting_structure": "a calculated one from the Alexandria database"}, "values": {"net_doping_per_cm3": [1e+18, 1e+19, 1e+20, 1e+21], "seebeck_coefficient_microvolt_per_K": {"300 K": [-784, -586, -388, -193], "600 K": [-844, -645, -447, -249], "900 K": [-868, -670, -472, -272]}, "seebeck_coefficient_with_scattering_by_density_of_states_microvolt_per_K": {"300 K": [-715, -517, -320, -138], "600 K": [-824, -625, -427, -235], "900 K": [-881, -683, -484, -290]}, "seebeck_coefficient_by_axis_microvolt_per_K": {"best conducting": {"300 K": [-787, -588, -390, -194], "600 K": [-846, -648, -450, -252], "900 K": [-871, -673, -474, -275]}, "second": {"300 K": [-777, -579, -381, -190], "600 K": [-845, -646, -448, -250], "900 K": [-869, -670, -472, -273]}, "third": {"300 K": [-784, -586, -388, -191], "600 K": [-834, -636, -437, -238], "900 K": [-858, -660, -461, -261]}}, "conductivity_over_relaxation_time_1e18_per_ohm_m_s": {"300 K": [0.0043, 0.043, 0.42, 3.8], "600 K": [0.0024, 0.024, 0.24, 2.2], "900 K": [0.0017, 0.017, 0.17, 1.6]}, "conductivity_over_relaxation_time_by_axis_1e18_per_ohm_m_s": {"best conducting": {"300 K": [0.0076, 0.076, 0.75, 6.8], "600 K": [0.0043, 0.043, 0.43, 4.0], "900 K": [0.0031, 0.031, 0.31, 3.0]}, "second": {"300 K": [0.0029, 0.029, 0.28, 2.4], "600 K": [0.0016, 0.016, 0.16, 1.5], "900 K": [0.0011, 0.011, 0.11, 1.1]}, "third": {"300 K": [0.0024, 0.024, 0.24, 2.1], "600 K": [0.0013, 0.013, 0.13, 1.2], "900 K": [0.00088, 0.0087, 0.087, 0.83]}}, "fermi_level_above_the_conduction_band_bottom_eV": {"300 K": [-0.18, -0.12, -0.06, 0.0], "600 K": [-0.42, -0.3, -0.18, -0.06], "900 K": [-0.67, -0.5, -0.32, -0.13]}, "conductivity_mass_in_electron_masses": {"300 K": [6.6, 6.6, 6.7, 7.5], "600 K": [12, 12, 12, 13], "900 K": [16, 16, 16, 17]}, "seebeck_mass_in_electron_masses": {"300 K": [9.5, 9.5, 9.5, 9.0], "600 K": [7.5, 7.5, 7.5, 7.2], "900 K": [6.1, 6.1, 6.1, 5.9]}, "highest_power_factor_over_relaxation_time_1e10_W_per_m_K2_s": {"300 K": 14, "600 K": 14, "900 K": 12}, "doping_at_that_power_factor_per_cm3": {"300 K": 1e+21, "600 K": 1e+21, "900 K": 1e+21}, "seebeck_coefficient_at_that_power_factor_microvolt_per_K": {"300 K": -193, "600 K": -249, "900 K": -272}, "gap_of_these_bands_eV": 5.54}, "ground_state": {"method": "r²SCAN", "program": "dft", "energy_above_hull_meV_per_atom": 21, "magnetic_order": "none"}, "notes_on_the_results": {"notes": ["The electrons are so heavy that they may hop rather than move in bands, which the calculation assumes.", "HSE06's levels were calculated at every k-point. A rough fit to them, from r²SCAN's bands, served only to choose the first of those k-points.", "The bands have a gap of 5.54 eV, against a gap of 4.01 eV in r²SCAN with spin–orbit coupling.", "Within 0.3 eV of their bottom, the conduction bands have minima at a point near k = (0.4, 0.01, −0.17) (2 valleys), at Γ (one valley, 0.02 eV higher), at a point near k = (0.29, 0.01, −0.31) (2 valleys, 0.08 eV higher) and at a point near k = (0.58, 0, −0.06) (2 valleys, 0.11 eV higher). Here k is in the reciprocal axes of the conventional cell. Valleys with a barrier of under 15 meV between them count as one. Where two bands cross, the interpolation can make the crossing look like a valley.", "The sums count the calculated bands' states within 1.2 eV of the band edges, with BoltzTraP2's limit on the Fermi function's argument (fd._FD_XMAX) set to 60. For the second set, our script finds the mean squared velocity at each energy in bins of 0.005 meV, on up to eight randomly shifted k-meshes.", "BoltzTraP2 interpolated the bands from 284 k-points that symmetry leaves distinct, and misses further points near the edges by about 1 meV. As a check, the sums were repeated with those further points in the interpolation, with other random shifts. That changes the given tables of Seebeck coefficients and conductivities by 2% or less, with a coefficient's size taken as at least 86 μV/K and at most 500.", "The highest power factor is sought among the dopings of 10¹⁷ to 10²¹ per cm³ that give the coefficient the carriers' own sign, and leave the Fermi level within 0.5 eV of the gap. At 300, 600 and 900 K it is still rising at one of those limits.", "The remaining notes are on the crystal's structure and ground state.", "The crystal lies 21 meV per atom above another structure of this formula, one built by analogy with a form of Tb₂Ti₂O₇, in space group P2_1."]}, "run_times": {"this_property": ["r²SCAN+SOC single point with band energies, 6 runs (11 atoms, 64 k-points): from 10 s (bands at 11 k-points) to 29 s (bands at 62 k-points) on 16 vCPUs (AMD EPYC), summing to 2.0 min.", "Gaussian-process model of a hybrid's correction to the bands, 5 runs: 1 to 4 s each on 4 vCPUs (AMD EPYC), summing to 12 s.", "HSE06+SOC single point with band energies, 4 runs (11 atoms, 24 k-points, light settings): from 63 s (bands at 13 k-points) to 73 s (bands at 18 k-points) on 16 vCPUs (AMD EPYC), summing to 4.5 min.", "HSE06+SOC single point with band energies, 4 runs (11 atoms, 24 k-points, light settings): from 3.3 min (bands at 5 k-points) to 21 min (bands at 158 k-points) on 16 vCPUs (Intel Xeon), summing to 50 min.", "BoltzTraP2, band interpolation and Boltzmann transport, 2 runs (11 atoms, 13 bands): 32 s (324 irreducible k-points) and 44 s (284 irreducible k-points) on 4 vCPUs (AMD EPYC).", "BoltzTraP2, band interpolation and search for valleys (11 atoms, 13 bands, 284 irreducible k-points): 4 s on 4 vCPUs (AMD EPYC).", "Together these used 15 vCPU-hours."]}}